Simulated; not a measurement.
{"material": "PtAl₂ on AlSb(001)", "family": "metallic compounds on III–V and II–VI semiconductors", "design": {"semiconductor": "AlSb", "face": "(001)", "contact": "PtAl2"}, "name": "PtAl₂ on AlSb(001)", "semiconductor": "AlSb", "semiconductor_face": "(001)", "contact": "PtAl2", "contact_structure": "relaxed from COD 9009032", "contact_space_group": "Fm-3m", "spin": "none, so any magnetic order is left out", "terminating_element": null, "segregated_element": null, "method": "Periodic cells of alternating semiconductor and contact, each with two interfaces and its own orientation of the contact, which takes the strain. The learned potential PET-MAD chose each cell's endings and arrangement. Our DFT code then relaxed all but the semiconductor's middle in r²SCAN (PAW, 480 eV). A barrier joins r²SCAN's Fermi level to the bulk's HSE06 band edges through the electrostatic potential in that middle, with spin–orbit coupling in the valence edge. It and the interface energy are means of the cell's two interfaces. The interface energy is against the bulk semiconductor and the strained contact, whose strain energy is the learned potential's, at the chemical potentials given, which are in the middle of any range that is left free, and against the pure element for any added atoms. That with no reservoir has each cell at the potentials that favour it least, of those that the two crystals allow. A relaxation has settled once its forces are under 0.12 eV/Å and the next step promises under 0.03 eV, or once they are under 0.35 eV/Å and two steps have gained under 0.03 eV.", "check_against_measurements": {"summary": "This method failed its comparison with measurements on such contacts. Against 47 published barriers of cleanly laid contacts on III–V crystals, nearly all pure metals and two on an antimony-covered face, it was 0.30 eV off (root mean square), and 0.19 eV too low on average. The difference between two contacts on one crystal was 0.22 eV off, which is worse than the 0.17 eV of predicting none, though the difference between two semiconductors under one metal did beat that. These compounds, the ordered alloys and interface energies are unchecked. So these values are this method's, and aren't known to be a real contact's.", "properties": {}}, "notes": ["every interface is clean and at 0 K; the search lets the outer 3 to 4 Å of each crystal mix, which for a reactive metal can take up most or all of the contact, as that may be only 11 Å thick", "the search is short and can miss the lowest arrangement, and the barriers have no image lowering or band bending", "the k-mesh is shifted to leave out the zone's centre, so states at a band's very edge aren't sampled; a negative barrier means that the Fermi level lies in the band, and its size is rough", "VASP supplied the band edges' small steps from the k-mesh to the true extrema, and the spin–orbit shift"], "electron_barrier_eV": 0.69, "hole_barrier_eV": 0.88, "hse06_band_gap_eV": 1.57, "interface_energy_J_per_m2": 0.91, "interface_energy_with_no_reservoir_J_per_m2": 1.01, "values_are": "means over the cells", "cells_without_a_result": 0, "barrier_standard_error_eV": 0.2, "barrier_standard_error_is": "from these cells' scatter", "chemical_potentials_against_the_elements_eV": {"Al": -0.27, "Sb": -0.27, "Pt": -2.36}, "cells": [{"contact_face": "(100)", "contact_strains_percent": [4.7, 4.7], "area_angstrom2": 38.2, "formula": "Al34Pt8Sb16", "electron_barrier_eV": 0.49, "hole_barrier_eV": 1.08, "interface_energy_J_per_m2": 0.73, "k_mesh": [4, 4, 1], "largest_force_eV_per_angstrom": 0.067, "relaxation_settled": true, "thickest_mixed_layer_angstrom": 0.0, "contact_atoms": 28, "contact_atoms_over_3.6_angstrom_from_the_semiconductors": 20, "structure_from_the_learned_potential": {"lattice_angstrom": [[4.37, 4.37, 0.0], [-4.37, 4.37, 0.0], [-0.009, -4.373, 36.604]], "species": ["Al", "Al", "Al", "Al", "Pt", "Pt", "Al", "Al", "Al", "Al", "Sb", "Sb", "Al", "Al", "Sb", "Sb", "Al", "Al", "Sb", "Sb", "Al", "Al", "Sb", "Sb", "Al", "Al", "Sb", "Sb", "Al", "Al", "Sb", "Sb", "Al", "Al", "Sb", "Sb", "Al", "Al", "Sb", "Sb", "Al", "Al", "Al", "Al", "Pt", "Pt", "Al", "Al", "Al", "Al", "Pt", "Pt", "Al", "Al", "Al", "Al", "Pt", "Pt"], "cartesian_positions_angstrom": [[0.016, 8.745, -14.747], [0.016, 4.375, -14.747], [2.198, 6.558, -14.687], [-2.172, 6.558, -14.687], [0.013, 2.19, -13.184], [0.013, 6.56, -13.184], [0.013, 4.378, -12.028], [-4.357, 4.378, -12.028], [-2.174, 6.556, -11.876], [2.196, 6.556, -11.876], [-2.183, 4.369, -10.087], [2.187, 4.369, -10.087], [-4.368, 4.372, -8.49], [0.002, 4.372, -8.49], [0.001, 2.187, -6.969], [0.001, 6.557, -6.969], [-2.185, 2.185, -5.408], [2.185, 2.185, -5.408], [-2.185, 4.37, -3.863], [2.185, 4.37, -3.863], [0.0, 0.0, -2.318], [0.0, 4.37, -2.318], [0.0, 2.185, -0.772], [0.0, 6.555, -0.772], [2.185, 6.555, 0.772], [2.185, 2.185, 0.772], [-2.185, 4.37, 2.318], [2.185, 4.37, 2.318], [0.0, 0.0, 3.863], [0.0, 4.37, 3.863], [0.0, 2.185, 5.408], [0.0, 6.555, 5.408], [-2.186, 2.185, 6.93], [2.184, 2.185, 6.93], [2.189, 4.37, 8.493], [-2.181, 4.37, 8.493], [-4.366, 4.37, 10.009], [0.004, 4.371, 10.009], [0.002, 6.556, 11.611], [0.002, 2.186, 11.611], [-2.18, 6.554, 13.405], [-2.18, 2.183, 13.405], [-4.364, 4.372, 13.556], [0.006, 4.372, 13.556], [2.191, 4.368, 14.713], [-2.179, 4.368, 14.714], [-2.178, 2.182, 16.212], [-2.178, 6.552, 16.212], [0.003, 4.368, 16.276], [-4.367, 4.368, 16.276], [0.007, 6.553, 17.665], [0.007, 2.182, 17.665], [-4.362, 4.368, 19.066], [0.008, 4.368, 19.066], [-2.178, 2.185, 19.066], [-2.178, 6.556, 19.066], [-2.178, 4.371, 20.471], [2.192, 4.371, 20.471]]}, "structure_relaxed_in_r2scan": {"lattice_angstrom": [[4.37, 4.37, 0.0], [-4.37, 4.37, 0.0], [-0.004, -4.369, 36.541]], "species": ["Al", "Al", "Al", "Al", "Pt", "Pt", "Al", "Al", "Al", "Al", "Sb", "Sb", "Al", "Al", "Sb", "Sb", "Al", "Al", "Sb", "Sb", "Al", "Al", "Sb", "Sb", "Al", "Al", "Sb", "Sb", "Al", "Al", "Sb", "Sb", "Al", "Al", "Sb", "Sb", "Al", "Al", "Sb", "Sb", "Al", "Al", "Al", "Al", "Pt", "Pt", "Al", "Al", "Al", "Al", "Pt", "Pt", "Al", "Al", "Al", "Al", "Pt", "Pt"], "cartesian_positions_angstrom": [[0.011, 8.743, -14.784], [0.011, 4.372, -14.784], [2.196, 6.557, -14.678], [-2.174, 6.557, -14.678], [0.011, 2.188, -13.169], [0.011, 6.558, -13.169], [0.011, 4.374, -12.09], [-4.359, 4.374, -12.09], [-2.174, 6.556, -11.883], [2.196, 6.556, -11.883], [-2.18, 4.368, -10.066], [2.19, 4.368, -10.066], [-4.366, 4.371, -8.48], [0.004, 4.371, -8.48], [0.001, 2.185, -6.945], [0.001, 6.555, -6.945], [-2.185, 2.185, -5.408], [2.185, 2.185, -5.408], [-2.185, 4.37, -3.863], [2.185, 4.37, -3.863], [0.0, 0.0, -2.318], [0.0, 4.37, -2.318], [0.0, 2.185, -0.772], [0.0, 6.555, -0.772], [2.185, 6.555, 0.772], [2.185, 2.185, 0.772], [-2.185, 4.37, 2.318], [2.185, 4.37, 2.318], [0.0, 0.0, 3.863], [0.0, 4.37, 3.863], [0.0, 2.185, 5.408], [0.0, 6.555, 5.408], [-2.185, 2.184, 6.943], [2.185, 2.185, 6.943], [2.187, 4.37, 8.481], [-2.184, 4.37, 8.481], [-4.368, 4.369, 10.015], [0.002, 4.369, 10.015], [0.001, 6.554, 11.603], [0.001, 2.184, 11.603], [-2.182, 6.553, 13.421], [-2.182, 2.183, 13.421], [-4.364, 4.37, 13.632], [0.006, 4.37, 13.632], [2.191, 4.368, 14.708], [-2.179, 4.368, 14.708], [-2.179, 2.183, 16.219], [-2.179, 6.553, 16.219], [0.005, 4.368, 16.326], [-4.365, 4.368, 16.326], [0.006, 6.553, 17.65], [0.006, 2.183, 17.65], [-4.363, 4.369, 19.043], [0.007, 4.369, 19.043], [-2.179, 2.186, 19.043], [-2.179, 6.556, 19.043], [-2.178, 4.372, 20.435], [2.192, 4.372, 20.435]]}}, {"contact_face": "(110)", "contact_strains_percent": [4.7, -1.3], "area_angstrom2": 76.4, "formula": "Al75Pt21Sb36", "electron_barrier_eV": 0.9, "hole_barrier_eV": 0.67, "interface_energy_J_per_m2": 1.1, "rough_electron_barriers_at_the_semiconductors_upper_and_lower_faces_from_the_field_in_its_middle_eV": [0.97, 0.82], "k_mesh": [4, 2, 1], "largest_force_eV_per_angstrom": 0.084, "relaxation_settled": true, "thickest_mixed_layer_angstrom": 0.0, "contact_atoms": 63, "contact_atoms_over_3.6_angstrom_from_the_semiconductors": 45, "structure_from_the_learned_potential": {"lattice_angstrom": [[4.37, 4.37, 0.0], [-8.74, 8.74, 0.0], [4.319, -1.591, 41.522]], "species": ["Al", "Al", "Al", "Al", "Pt", "Pt", "Al", "Al", "Pt", "Al", "Al", "Al", "Al", "Al", "Al", "Pt", "Pt", "Pt", "Al", "Sb", "Sb", "Sb", "Sb", "Al", "Al", "Al", "Al", "Sb", "Sb", "Sb", "Sb", "Al", "Al", "Al", "Al", "Sb", "Sb", "Sb", "Sb", "Al", "Al", "Al", "Al", "Sb", "Sb", "Sb", "Sb", "Al", "Al", "Al", "Al", "Sb", "Sb", "Sb", "Sb", "Al", "Al", "Al", "Al", "Sb", "Sb", "Sb", "Sb", "Al", "Al", "Al", "Al", "Sb", "Sb", "Sb", "Sb", "Al", "Al", "Al", "Al", "Sb", "Sb", "Sb", "Sb", "Al", "Al", "Al", "Al", "Sb", "Sb", "Sb", "Sb", "Al", "Pt", "Pt", "Pt", "Al", "Al", "Al", "Al", "Al", "Pt", "Al", "Al", "Pt", "Al", "Al", "Pt", "Al", "Al", "Al", "Al", "Al", "Al", "Al", "Al", "Pt", "Pt", "Pt", "Al", "Al", "Al", "Al", "Al", "Al", "Pt", "Pt", "Pt", "Al", "Al", "Al", "Al", "Al", "Al", "Pt", "Pt", "Pt"], "cartesian_positions_angstrom": [[-4.646, 7.701, -17.541], [-1.746, 4.794, -17.53], [0.451, 6.986, -17.531], [1.163, 1.842, -17.543], [0.809, 4.414, -17.477], [-5.025, 10.234, -17.471], [-2.469, 9.92, -17.477], [3.385, 4.043, -17.491], [-2.104, 7.342, -17.416], [-0.325, 3.217, -15.668], [1.955, 5.602, -15.632], [-0.906, 8.535, -15.593], [-6.204, 9.105, -15.582], [-3.218, 6.198, -15.538], [-3.868, 11.391, -15.53], [-5.685, 6.645, -15.466], [-2.787, 3.758, -15.404], [0.068, 0.768, -15.43], [-1.359, 4.508, -13.497], [0.172, 6.737, -13.362], [-4.48, 7.373, -13.136], [-4.451, 10.344, -13.078], [0.072, 2.135, -13.064], [-2.174, 6.674, -11.788], [-2.23, 10.936, -11.596], [2.187, 6.506, -11.575], [-6.548, 10.865, -11.486], [-2.179, 4.442, -10.164], [-2.117, 8.74, -10.069], [2.188, 4.349, -10.016], [-6.641, 8.692, -9.965], [-4.359, 8.719, -8.538], [-0.032, 4.395, -8.529], [-4.326, 4.386, -8.511], [4.326, 4.371, -8.406], [-0.012, 2.224, -6.957], [0.01, 6.568, -6.977], [-4.358, 6.559, -6.966], [-4.374, 10.887, -6.956], [-2.185, 10.925, -5.408], [2.185, 2.185, -5.408], [-2.185, 2.185, -5.408], [-2.185, 6.555, -5.408], [-6.555, 8.74, -3.863], [2.185, 4.37, -3.863], [-2.185, 4.37, -3.863], [-2.185, 8.74, -3.863], [0.0, 8.74, -2.318], [-4.37, 8.74, -2.318], [0.0, 0.0, -2.318], [0.0, 4.37, -2.318], [-4.37, 6.555, -0.772], [-4.37, 10.925, -0.772], [0.0, 2.185, -0.772], [0.0, 6.555, -0.772], [-2.185, 2.185, 0.772], [-2.185, 6.555, 0.772], [-2.185, 10.925, 0.772], [2.185, 2.185, 0.772], [-2.185, 4.37, 2.318], [-2.185, 8.74, 2.318], [-6.555, 8.74, 2.318], [2.185, 4.37, 2.318], [0.0, 0.0, 3.863], [0.0, 4.37, 3.863], [-4.37, 4.37, 3.863], [-4.37, 8.74, 3.863], [0.0, 2.185, 5.408], [0.0, 6.555, 5.408], [-4.37, 6.555, 5.408], [-4.37, 10.925, 5.408], [-2.178, 10.902, 6.962], [2.182, 2.257, 6.904], [-2.188, 2.216, 6.981], [-2.191, 6.478, 6.942], [-6.517, 8.812, 8.392], [2.163, 4.387, 8.509], [-2.168, 8.644, 8.482], [-2.216, 4.377, 8.625], [0.057, 0.04, 9.925], [-4.369, 8.763, 9.983], [0.014, 4.404, 10.139], [-0.084, 8.643, 10.168], [-3.761, 10.999, 11.442], [-5.142, 6.606, 11.485], [0.081, 2.132, 11.54], [0.11, 6.488, 11.874], [-1.795, 2.559, 13.423], [1.535, 2.037, 13.753], [-4.394, 7.849, 13.779], [-1.467, 5.067, 13.776], [-1.894, 7.518, 13.852], [-6.868, 8.32, 13.878], [-3.919, 5.37, 13.864], [-4.778, 10.378, 13.89], [0.942, 4.45, 13.983], [2.218, 5.753, 15.692], [0.37, 1.052, 15.765], [-3.287, 9.002, 15.801], [-0.72, 8.659, 15.752], [2.588, 3.162, 15.802], [-2.48, 3.927, 15.8], [-3.62, 11.568, 15.798], [-5.454, 6.823, 15.859], [-0.345, 6.131, 15.84], [-1.089, 2.443, 17.822], [-3.98, 5.357, 17.842], [-6.906, 8.313, 17.856], [-4.722, 10.471, 17.862], [1.152, 4.676, 17.811], [-1.795, 7.568, 17.845], [-1.418, 5.004, 17.864], [-4.344, 7.922, 17.883], [1.464, 2.119, 17.871], [-0.333, 6.1, 19.905], [-3.241, 9.029, 19.913], [2.573, 3.209, 19.91], [0.378, 1.007, 19.909], [-2.526, 3.911, 19.904], [-5.457, 6.812, 19.902], [-0.7, 8.643, 19.908], [-3.624, 11.572, 19.91], [2.209, 5.744, 19.908], [-3.985, 5.362, 21.97], [-6.901, 8.286, 21.975], [-1.091, 2.452, 21.991], [1.134, 4.668, 21.981], [-1.794, 7.554, 21.961], [-4.711, 10.472, 21.965], [-4.351, 7.912, 21.934], [1.475, 2.109, 21.944], [-1.428, 5.002, 21.951]]}, "structure_relaxed_in_r2scan": {"lattice_angstrom": [[4.37, 4.37, 0.0], [-8.74, 8.74, 0.0], [4.313, -1.595, 41.403]], "species": ["Al", "Al", "Al", "Al", "Pt", "Pt", "Al", "Al", "Pt", "Al", "Al", "Al", "Al", "Al", "Al", "Pt", "Pt", "Pt", "Al", "Sb", "Sb", "Sb", "Sb", "Al", "Al", "Al", "Al", "Sb", "Sb", "Sb", "Sb", "Al", "Al", "Al", "Al", "Sb", "Sb", "Sb", "Sb", "Al", "Al", "Al", "Al", "Sb", "Sb", "Sb", "Sb", "Al", "Al", "Al", "Al", "Sb", "Sb", "Sb", "Sb", "Al", "Al", "Al", "Al", "Sb", "Sb", "Sb", "Sb", "Al", "Al", "Al", "Al", "Sb", "Sb", "Sb", "Sb", "Al", "Al", "Al", "Al", "Sb", "Sb", "Sb", "Sb", "Al", "Al", "Al", "Al", "Sb", "Sb", "Sb", "Sb", "Al", "Pt", "Pt", "Pt", "Al", "Al", "Al", "Al", "Al", "Pt", "Al", "Al", "Pt", "Al", "Al", "Pt", "Al", "Al", "Al", "Al", "Al", "Al", "Al", "Al", "Pt", "Pt", "Pt", "Al", "Al", "Al", "Al", "Al", "Al", "Pt", "Pt", "Pt", "Al", "Al", "Al", "Al", "Al", "Al", "Pt", "Pt", "Pt"], "cartesian_positions_angstrom": [[-4.64, 7.704, -17.542], [-1.753, 4.8, -17.535], [0.425, 6.976, -17.533], [1.175, 1.85, -17.549], [0.783, 4.408, -17.47], [-5.032, 10.226, -17.445], [-2.476, 9.905, -17.475], [3.368, 4.03, -17.498], [-2.13, 7.326, -17.408], [-0.365, 3.16, -15.718], [1.944, 5.579, -15.644], [-0.915, 8.512, -15.618], [-6.259, 9.05, -15.656], [-3.24, 6.166, -15.559], [-3.875, 11.365, -15.547], [-5.685, 6.63, -15.472], [-2.803, 3.734, -15.427], [0.054, 0.742, -15.437], [-1.293, 4.488, -13.596], [0.136, 6.766, -13.324], [-4.459, 7.372, -13.122], [-4.381, 10.342, -13.06], [0.067, 2.087, -13.065], [-2.156, 6.689, -11.751], [-2.196, 10.958, -11.565], [2.184, 6.538, -11.593], [-6.524, 10.89, -11.514], [-2.182, 4.447, -10.135], [-2.112, 8.76, -10.039], [2.193, 4.374, -10.027], [-6.618, 8.728, -9.959], [-4.352, 8.735, -8.523], [-0.018, 4.392, -8.53], [-4.321, 4.385, -8.491], [4.331, 4.383, -8.427], [-0.011, 2.224, -6.946], [0.008, 6.56, -6.96], [-4.36, 6.566, -6.953], [-4.375, 10.906, -6.946], [-2.185, 10.925, -5.408], [2.185, 2.185, -5.408], [-2.185, 2.185, -5.408], [-2.185, 6.555, -5.408], [-6.555, 8.74, -3.863], [2.185, 4.37, -3.863], [-2.185, 4.37, -3.863], [-2.185, 8.74, -3.863], [0.0, 8.74, -2.318], [-4.37, 8.74, -2.318], [0.0, 0.0, -2.318], [0.0, 4.37, -2.318], [-4.37, 6.555, -0.772], [-4.37, 10.925, -0.772], [0.0, 2.185, -0.772], [0.0, 6.555, -0.772], [-2.185, 2.185, 0.772], [-2.185, 6.555, 0.772], [-2.185, 10.925, 0.772], [2.185, 2.185, 0.772], [-2.185, 4.37, 2.318], [-2.185, 8.74, 2.318], [-6.555, 8.74, 2.318], [2.185, 4.37, 2.318], [0.0, 0.0, 3.863], [0.0, 4.37, 3.863], [-4.37, 4.37, 3.863], [-4.37, 8.74, 3.863], [0.0, 2.185, 5.408], [0.0, 6.555, 5.408], [-4.37, 6.555, 5.408], [-4.37, 10.925, 5.408], [-2.177, 10.893, 6.971], [2.183, 2.24, 6.917], [-2.186, 2.209, 6.997], [-2.191, 6.474, 6.956], [-6.541, 8.791, 8.406], [2.172, 4.374, 8.511], [-2.176, 8.639, 8.492], [-2.218, 4.37, 8.632], [0.045, 0.005, 9.975], [-4.389, 8.732, 9.985], [0.027, 4.383, 10.142], [-0.084, 8.625, 10.19], [-3.764, 10.926, 11.46], [-5.151, 6.594, 11.512], [0.076, 2.128, 11.557], [0.128, 6.458, 11.869], [-1.807, 2.573, 13.436], [1.536, 2.078, 13.783], [-4.384, 7.879, 13.816], [-1.455, 5.066, 13.809], [-1.884, 7.505, 13.908], [-6.816, 8.39, 13.996], [-3.89, 5.412, 13.905], [-4.779, 10.401, 13.951], [0.955, 4.481, 13.995], [2.214, 5.77, 15.702], [0.354, 1.057, 15.799], [-3.264, 9.035, 15.826], [-0.71, 8.676, 15.754], [2.595, 3.203, 15.838], [-2.486, 3.928, 15.808], [-3.617, 11.594, 15.819], [-5.46, 6.811, 15.887], [-0.34, 6.143, 15.866], [-1.077, 2.474, 17.797], [-3.961, 5.373, 17.824], [-6.875, 8.352, 17.848], [-4.744, 10.46, 17.838], [1.135, 4.681, 17.798], [-1.801, 7.57, 17.826], [-1.419, 5.018, 17.864], [-4.34, 7.925, 17.868], [1.457, 2.134, 17.86], [-0.309, 6.133, 19.865], [-3.218, 9.052, 19.869], [2.599, 3.234, 19.863], [0.35, 0.98, 19.857], [-2.562, 3.884, 19.864], [-5.481, 6.796, 19.858], [-0.705, 8.656, 19.865], [-3.62, 11.572, 19.859], [2.216, 5.75, 19.862], [-3.981, 5.375, 21.914], [-6.884, 8.302, 21.91], [-1.086, 2.473, 21.935], [1.106, 4.653, 21.899], [-1.817, 7.534, 21.885], [-4.743, 10.441, 21.878], [-4.352, 7.904, 21.851], [1.465, 2.108, 21.851], [-1.44, 5.006, 21.865]]}}], "notes_on_the_results": {"notes": ["the search could add or remove atoms at the chemical potentials given, as if from a reservoir, and the interface energy includes what that gained; had the two crystals been their only source, with pure elements left over, the same cells would give 1.01 J/m², or less if those elements reacted in turn"]}, "run_times": ["structure search with the learned potential PET-MAD, 3 runs (58 to 139 atoms): 397 to 1,046 s each on 16 vCPUs (AMD EPYC).", "r²SCAN relaxation in our DFT code, 2 runs (58 to 132 atoms): 27 to 131 s each on 16 vCPUs (AMD EPYC).", "r²SCAN single point in our DFT code (58 atoms): 67 s on 16 vCPUs (AMD EPYC).", "r²SCAN single point in our DFT code (132 atoms): 105 s on 16 vCPUs (AMD EPYC)."]}